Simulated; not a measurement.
{"formula": "Ca2Pd2Sb", "space_group": "C2/c", "property": "optical response and colour of a metal", "method": {"name": "r²SCAN", "program": "dft", "known_error": "In our tests on 21 metals, its reflectance near 633 nm missed the measured one by 4 percentage points in the median, but by 19 to 28 in copper, TiN and AuAl₂, and in an earlier test by 38 in VN."}, "notes": ["The spectrum is that of independent particles, without local fields or spin–orbit coupling. The free electrons' damping isn't calculated, but taken as 0.1 eV. The transitions between bands are smeared by 0.1 eV, and their lifetimes, which would smooth peaks and dips, are left out.", "A reflectance is a flat surface's at normal incidence, and the colour is that of its mirror reflection in daylight. They and ε are means over polarisations. The film is free-standing and has that mean ε, and the sunlight is AM1.5G. The sphere is far smaller than the wavelength, and a value for a range is a mean over photon energy.", "The lowest plasmon is taken as the first energy at which ε₁ rises through zero with an ε₂ under 2, or under 5 if that zero is sharp. The strongest peak of energy loss can lie far higher. Over 8 eV ε₁ often grazes zero, so the plasmon can be many eV wide, and another zero could have counted. Its energy hasn't been tested against measurement."], "structure": {"cell": {"a": 9.951, "b": 5.66, "c": 8.228, "beta": 103.85}, "sites": [["Ca", "8f", 0.1506, 0.1478, 0.1516], ["Pd", "8f", 0.1309, 0.3744, 0.4918], ["Sb", "4e", 0, 0.6754, 0.25]], "relaxed_in": "r²SCAN", "starting_structure": "a calculated one, made by putting other elements into a structure from the Materials Project or the Crystallography Open Database and relaxing it with the learned potential PET-OMat"}, "values": {"unscreened_plasma_energy_of_free_electrons_eV": 2.29, "least_unscreened_plasma_energy_over_polarisations_eV": 2.05, "polarisation_of_plasmon_and_onset": "in the direction in which the crystal conducts best", "lowest_plasmon_eV": 11.42, "interband_onset_eV": null, "reflectance_percent": {"450 nm": 46, "550 nm": 46, "633 nm": 49, "650 nm": 49}, "permittivity_at_633_nm": {"ε1": 0.88, "ε2": 16}, "interband_ε2": {"0.5 eV": 45, "0.75 eV": 24, "1 eV": 21, "1.25 eV": 23, "1.5 eV": 21, "2 eV": 16, "3 eV": 8.3, "5 eV": 5.8}, "colour_CIELAB": {"L*": 74, "a*": 2, "b*": 1, "C*": 2}, "sunlight_absorbed_by_an_opaque_piece_percent": 49, "daylight_through_a_10_nm_film_percent": 33, "width_of_hyperbolic_range_eV": 0.0, "absorption_of_a_small_sphere_in_water_um2_per_um3": {"400 to 700 nm": 22, "700 to 1350 nm": 5.9}, "mean_interband_ε2_from_800_to_2500_nm": 25}, "ground_state": {"method": "r²SCAN", "program": "dft", "energy_above_hull_meV_per_atom": 34, "magnetic_order": "none"}, "notes_on_the_results": {"notes": ["The free electrons' plasma energy is 2.29 eV (2.7 at 4° from c, 2.1 nearly perpendicular to the bc plane and 2.0 along b). The plasmon is given for light polarised in the direction in which the crystal conducts best. That polarisation's ε₁ first rises through zero at 3.11 eV, but with an ε₂ of 5.1 that is too damped to count as a plasmon. The lowest zero that is sharp, or has little loss, is the plasmon at 11.42 eV.", "Up to 8 eV, the mean ε₂ of the transitions between bands has a local peak of 8.8 at 4.3 eV. For light polarised in the direction in which the crystal conducts best, the ε₂ of the transitions between bands is already over 1 at 0.3 eV, the lowest energy that is looked at, so no onset is given. A clear window, in which it stays under 1 just above the plasmon, is looked for only where the plasmon lies under 5 eV.", "At 633 nm, by axis, ε is −3.4 + 13i nearly perpendicular to the ab plane, 2.9 + 14i along b and 3.2 + 22i at 5° from a. Depending on the polarisation, the reflectance runs from 44 to 55%, a contrast of 11 points.", "The absorption of a small sphere of it in water has no strong, clear peak between 0.5 and 5 eV, but rises to 82 μm² per μm³ by 5 eV. The sphere's plasmon needs ε₁ near −3.5 and a small ε₂.", "From 0.44 eV to 3.92 eV, ε₁ is negative for one polarisation and positive for another, and that is the widest of several such stretches. But to count as hyperbolic it has to be larger in size than ε₂ in both, and no such range is 0.05 eV wide. Within that stretch it comes nearest at 0.76 eV, where ε is −28 + 37i at 11° from c and 13 + 16i along b."]}, "run_times": {"this_property": ["r²SCAN single point with independent-particle optics (10 atoms, 300 k-points, 176 bands, k·p interpolation between the k-points): 93 s on 16 vCPUs (AMD EPYC)."]}}